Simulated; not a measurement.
{"formula": "YPdSn", "space_group": "P-62m", "property": "surface energy and work function", "of": {"face": "(1 1 -2 1)", "terminations": ["2 Pd, with 2 Y at 0.25 Å beneath it as cut", "PdSn, with Y at 0.49 Å beneath it as cut"]}, "method": {"name": "r²SCAN on a slab", "program": "dft", "known_error": "In our r²SCAN tests, work functions were 0.2 eV too low on average and up to 0.7 (37 faces of 16 crystals), and five elements' mean surface energies within 21% of measurement; compounds' are untested."}, "notes": ["The surface stress is rough: in our test on one face of a metal, it went from 0.8 to 1.9 N/m with the mesh and the thickness.", "The cut breaks 12.6 Y–Sn (3.22 to 3.34 Å), 9.8 Y–Pd (3.03 to 3.05 Å), 7.0 Pd–Sn (2.78 to 2.83 Å) and 2.8 Sn–Sn (3.34 Å) bonds per nm², for the two new faces together.", "The slab's two sides differ, so its energy and stress are their means, and any pair of numbers is in the order of the terminations.", "The slab is bare and stoichiometric. A learned potential (PET-OMat) chose its cut and starting positions, from which r²SCAN relaxed it, with its middle held. A reconstruction may have been missed, and no other thickness was tried.", "The values leave out spin–orbit coupling."], "caution": "The crystal's structure or ground state is in some doubt; see the notes after the results.", "structure": {"cell": {"a": 7.493, "c": 4.02}, "sites": [["Y", "3f", 0.4072, 0, 0], ["Pd", "1a", 0, 0, 0], ["Pd", "2d", "1/3", "2/3", 0.5], ["Sn", "3g", 0.7427, 0, 0.5]], "relaxed_in": "r²SCAN", "starting_structure": "a calculated one from the Materials Cloud three-dimensional crystals database, as copied in the data set Massive Atomic Diversity", "slab": {"atoms": 36, "thickness_A": 11.0, "surface_cell": {"a": 8.5, "b": 8.5, "gamma": 99.5}}}, "values": {"mean_surface_energy_J_per_m2": 1.09, "work_function_eV": [3.57, 4.2], "mean_tensile_surface_stress_averaged_over_directions_N_per_m": 1.4, "outer_atoms_move_out_from_slab_middle_A": [{"Pd": -0.26}, {"Sn": -0.04, "Pd": -0.16}]}, "ground_state": {"method": "r²SCAN", "program": "dft", "energy_above_hull_meV_per_atom": 5, "magnetic_order": "none"}, "notes_on_the_results": {"notes": ["The remaining notes are on the crystal's structure and ground state.", "The crystal lies 5 meV per atom above another structure of this formula, one from the Materials Project in space group Pnma."]}, "run_times": {"this_property": ["The learned potential PET-OMat, first guess at the structure, which DFT may not use (9 atoms): 9 s on 4 vCPUs (AMD EPYC).", "The learned potential PET-OMat, screening and relaxations of candidate slabs, 3 runs (at most 112 atoms): from 21 s (1 face) to 2.8 min (11 faces) on 16 vCPUs (AMD EPYC), summing to 4.0 min.", "r²SCAN relaxation in a fixed cell, 4 runs (cell with vacuum, 5 steps): from 30 s (27 atoms, 25 k-points) to 80 s (36 atoms, 25 k-points) on 16 vCPUs (AMD EPYC), summing to 3.4 min.", "r²SCAN single point, 5 runs: from 29 s (27 atoms, 64 k-points, cell with vacuum) to 74 s (36 atoms, 56 k-points, cell with vacuum) on 16 vCPUs (AMD EPYC), summing to 4.7 min.", "r²SCAN single point, 3 runs (9 atoms): from 42 s (1,088 k-points) to 2.3 min (1,176 k-points) on 4 vCPUs (AMD EPYC), summing to 5.1 min.", "Together these used 3.6 vCPU-hours.", "These runs were for 4 cuts of its faces together."]}}